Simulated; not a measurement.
{"formula": "Y3TcO7", "space_group": "C222_1", "property": "electric field gradients and quadrupole couplings", "method": {"name": "r²SCAN", "program": "dft", "known_error": "In our tests on 74 crystals, none a known magnet or with a U, 83 quadrupole couplings lay typically 10% from the measured ones, but small ones can be far off, and in four salts with nearly degenerate d orbitals Fe's Mössbauer splittings were mostly 1.6 to 3 times too large."}, "notes": ["The gradients are for atoms at rest. Vzz is the tensor's principal value of largest size. A coupling is the size of eQVzz/h, for the isotope's tabulated quadrupole moment Q (Stone, IAEA, INDC(NDS)-0833, 2021). A site's number counts its element's sites in the structure's order.", "The gradients are those of the magnetic state, whose order, uneven filling of the orbitals or slight distortion can give a site a gradient or an asymmetry that the structure's symmetry forbids. Where it makes a site's atoms differ, the largest is given. An NQR line leaves out the hyperfine field of that order, which would split it.", "The remaining notes are on the crystal's structure and ground state.", "r²SCAN can choose the wrong magnetic order, or give one to a crystal that really has none."], "caution": "The crystal's structure or ground state is in some doubt; see the notes after the results.", "structure": {"cell": {"a": 7.49, "b": 10.434, "c": 7.386}, "sites": [["Y", "4a", 0.0427, 0, 0], ["Y", "8c", 0.2312, 0.269, 0.7583], ["Tc", "4a", 0.503, 0, 0], ["O", "4b", 0, 0.1297, 0.25], ["O", "4b", 0, 0.5714, 0.25], ["O", "4b", 0, 0.8624, 0.25], ["O", "8c", 0.1706, 0.3704, 0.0412], ["O", "8c", 0.2034, 0.3776, 0.4766]], "relaxed_in": "r²SCAN", "starting_structure": "a calculated one from the Alexandria database"}, "values": {"sites": {"Y1": {"Vzz_1e21_V_per_m2": 11.5, "asymmetry": 0.59}, "Y2": {"Vzz_1e21_V_per_m2": -6.82, "asymmetry": 0.45}, "Tc": {"Vzz_1e21_V_per_m2": -9.92, "asymmetry": 0.29, "isotope": "99Tc", "quadrupole_coupling_size_MHz": 30.9, "highest_NQR_line_MHz": 5.12}, "O1": {"Vzz_1e21_V_per_m2": 1.26, "asymmetry": 0.2, "Vzz_axis": "at 67° to its shortest bond (to Y)", "isotope": "17O", "quadrupole_coupling_size_MHz": 0.779, "highest_NQR_line_MHz": 0.232}, "O2": {"Vzz_1e21_V_per_m2": 5.42, "asymmetry": 0.61, "Vzz_axis": "along c", "isotope": "17O", "quadrupole_coupling_size_MHz": 3.35, "highest_NQR_line_MHz": 0.947}, "O3": {"Vzz_1e21_V_per_m2": 2.51, "asymmetry": 0.62, "Vzz_axis": "at 84° to its shortest bond (to Y)", "isotope": "17O", "quadrupole_coupling_size_MHz": 1.56, "highest_NQR_line_MHz": 0.438}, "O4": {"Vzz_1e21_V_per_m2": -4.67, "asymmetry": 0.65, "Vzz_axis": "at 86° to its shortest bond (to Tc)", "isotope": "17O", "quadrupole_coupling_size_MHz": 2.89, "highest_NQR_line_MHz": 0.811}, "O5": {"Vzz_1e21_V_per_m2": 3.35, "asymmetry": 0.79, "Vzz_axis": "towards a neighbouring Tc", "isotope": "17O", "quadrupole_coupling_size_MHz": 2.07, "highest_NQR_line_MHz": 0.568}}}, "ground_state": {"method": "r²SCAN", "program": "dft", "energy_above_hull_meV_per_atom": 12, "magnetic_order": "antiferromagnetic"}, "notes_on_the_results": {"notes": ["By Löwdin's projections, O2's p orbital along the axis of Vzz holds 1.56 electrons, and the two across it 1.71 each on average; O4's p orbital along the axis of Vzz holds 1.72 electrons, and the two across it 1.60 each on average; O5's p orbital along the axis of Vzz holds 1.61 electrons, and the two across it 1.69 each on average. These counts move charge from anions to cations, so they compare only between sites with like neighbours, and to about 0.03 electron. In our tests an imbalance of under 0.2 electron followed the gradient poorly.", "The remaining notes are on the crystal's structure and ground state.", "Without a U, the gap in r²SCAN of a compound with moments on an open d shell can be several times too narrow."]}, "run_times": {"this_property": ["r²SCAN single point with electric field gradients (22 atoms, 128 k-points, spin-polarised): 45 s on 16 vCPUs (Intel Xeon).", "r²SCAN single point (22 atoms, 128 k-points, spin-polarised): 88 s on 16 vCPUs (Intel Xeon).", "Together these used 35 vCPU-minutes."]}}